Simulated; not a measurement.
{"formula": "NaY2RuO6", "space_group": "P2_1/c", "property": "magnetic ground state among collinear orders", "method": {"name": "r²SCAN", "program": "dft", "known_error": "On insulators without a U in our tests, it told rightly whether a magnet has a net moment or is an antiferromagnet in 124 of 135, missed measured ordered moments by 0.4 μB on average, and gave an order to 9 of 22 that really have none. Its competing phases and elements may have used any of our builds. Put on one zero, their energies agreed within 0.13 meV per atom in nine of ten, but about one magnetic run in fifty ended in another state."}, "notes": ["The moments are spins alone, and a site's is that within a sphere whose radius is about 0.4 of its atom's shortest bond. That holds only a third to three quarters of a 4d or 5d ion's spin.", "A label such as O1 counts that element's sites, in the structure's order."], "caution": "Some of these results are doubtful; see the notes after them.", "structure": {"cell": {"a": 5.364, "b": 5.777, "c": 9.367, "beta": 123.29}, "sites": [["Na", "2a", 0, 0, 0], ["Y", "4e", 0.217, 0.0729, 0.7419], ["Ru", "2d", 0.5, 0, 0.5], ["O", "4e", 0.1484, 0.1726, 0.4452], ["O", "4e", 0.2543, 0.718, 0.4161], ["O", "4e", 0.4105, 0.0681, 0.2719]], "relaxed_in": "r²SCAN", "starting_structure": "a calculated one from the Open Quantum Materials Database"}, "values": {"magnetic_order": "antiferromagnetic", "kind_of_order_is_decided_in_this_method": true, "net_moment_μB_per_formula_unit": 0.0, "site_moments_μB": {"Ru": [1.59, -1.59], "O1": [0.13, -0.13], "O2": [0.11, -0.11], "O3": [0.09, -0.09]}, "list_of_orders": [{"order": "the ground state's order (spins opposed in none of the Ru–Ru pairs at 5.36 Å, all at 5.50 Å and none at 5.78 Å)", "energy_meV_per_magnetic_atom": -12.6}, {"order": "spins opposed in all of the Ru–Ru pairs at 5.36 Å, half at 5.50 Å and all at 5.78 Å", "energy_meV_per_magnetic_atom": -11.1}, {"order": "spins opposed in none of the Ru–Ru pairs at 5.36 Å, half at 5.50 Å and all at 5.78 Å", "energy_meV_per_magnetic_atom": -10.0}, {"order": "spins opposed in all of the Ru–Ru pairs at 5.36 Å, none at 5.50 Å and none at 5.78 Å", "energy_meV_per_magnetic_atom": -8.2}, {"order": "parallel spins", "energy_meV_per_magnetic_atom": 0}]}, "ground_state": {"method": "r²SCAN", "program": "dft", "energy_above_hull_meV_per_atom": 12}, "notes_on_the_results": {"notes": ["By their coarse meshes of k-points, the list's energies can be several meV off.", "Spins are parallel out to 5.36 Å, and opposed in all of the Ru–Ru pairs at 5.50 Å and in all at 5.61 Å. The spins form alternating (001) layers, 3.9 Å apart.", "This is the lowest state found from nine collinear starts. The list's distances and energies, per Ru, are from rougher runs with fewer k-points, on the structure relaxed from parallel spins. With the full k-points, and relaxed only where that promised a gain, this state lies 12.5 meV per Ru below parallel spins. Relaxing this order promised next to no gain, so its structure is the one to which the parallel start relaxed. The list leaves out further states, from −8.1 up.", "Without a U, the gap in r²SCAN of a compound with moments on an open d shell can be several times too narrow.", "The ground state leaves out spin–orbit coupling, which is strong on Ru, and can change or remove the moments, and with them the order and any gap."]}}